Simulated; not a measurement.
{"formula": "LaTiNbO6", "space_group": "C2", "property": "dielectric response", "method": {"name": "r²SCAN perturbation theory, at 0 K", "program": "dft", "known_error": "In our tests against measurements, in r²SCAN, electronic permittivities under 5, in transition metals' compounds, were typically 10% off (4 crystals), and static ones from 20 to 40 were 16% off (20, mostly measured at room temperature)."}, "notes": ["The indices and the reflectance, at normal incidence, hold well below the gap and above the vibrations, and the polarisability is by Clausius and Mossotti's relation. A single permittivity is a mean over directions, and the single index and the reflectance follow from the mean electronic permittivity. The principal indices are listed lowest first, and the birefringence is their spread.", "Tensors have x along a and y in the plane of a and b, and a Born tensor is that of the atom at its site's listed position, with a row for each direction of the field. An element's sites are numbered in the structure's order.", "The listed frequencies are harmonic, at Γ and transverse, with each degenerate set given once. Stability away from Γ wasn't calculated.", "The static permittivity is for a cell that keeps its shape, so it leaves out any part from a piezoelectric strain.", "The remaining notes are on the crystal's structure and ground state.", "In a wide-gap oxide of Ti, V, Nb, Ta, Mo or W, the gap in r²SCAN is typically 0 to 15% below the measured edge of absorption, by our tests."], "caution": "Some of these results are doubtful; see the notes after them.", "values": {"static_permittivity": 27.9, "electronic_permittivity": 4.78, "ionic_permittivity": 23.1, "refractive_index": 2.19, "principal_refractive_indices": [2.016, 2.251, 2.283], "birefringence": 0.267, "reflectance_below_the_gap": 0.139, "electronic_polarisability_Å3_per_formula_unit": 15.8, "static_permittivity_tensor": [[20.9, 0, -4.3], [0, 33.4, 0], [-4.3, 0, 29.5]], "electronic_permittivity_tensor": [[4.34, 0, -0.49], [0, 5.07, 0], [-0.49, 0, 4.94]], "born_charges_e": [{"site": "La1", "mean": 4.68, "tensor": [[5.31, 0, 0.04], [0, 4.27, 0], [0.08, 0, 4.45]]}, {"site": "La2", "mean": 4.68, "tensor": [[5.32, 0, 0.16], [0, 4.33, 0], [0.06, 0, 4.39]]}, {"site": "Ti", "mean": 5.08, "tensor": [[3.78, 0.22, -1.15], [0.2, 5.94, -0.35], [-1.14, 0.48, 5.54]]}, {"site": "Nb", "mean": 6.08, "tensor": [[4.66, -0.24, -1.23], [-0.06, 7.01, 0.2], [-1.18, -0.53, 6.58]]}, {"site": "O1", "mean": -2.62, "tensor": [[-1.79, -1.14, 0.46], [-1.12, -2.69, 0.57], [0.33, 0.38, -3.38]]}, {"site": "O2", "mean": -2.64, "tensor": [[-2.31, -0.65, 0.04], [-0.71, -2.27, 0.2], [0.1, 0.23, -3.35]]}, {"site": "O3", "mean": -2.67, "tensor": [[-2.18, 0.54, -0.03], [0.61, -2.26, -0.22], [0.01, -0.24, -3.57]]}, {"site": "O4", "mean": -2.6, "tensor": [[-1.7, 0.98, 0.42], [1.01, -2.44, -0.45], [0.38, -0.28, -3.65]]}, {"site": "O5", "mean": -2.65, "tensor": [[-2.9, 0.71, 0.73], [0.56, -3.73, -0.63], [0.72, -0.24, -1.31]]}, {"site": "O6", "mean": -2.66, "tensor": [[-2.86, -0.48, 0.66], [-0.36, -3.85, 0.55], [0.71, 0.16, -1.28]]}], "infrared_active_frequencies_cm-1": [77, 89, 94, 102, 110, 116, 123, 149, 150, 167, 173, 204, 207, 209, 224, 228, 243, 251, 255, 280, 285, 286, 315, 339, 350, 352, 368, 386, 388, 404, 422, 432, 441, 456, 472, 477, 479, 497, 525, 536, 553, 562, 564, 595, 620, 634, 658, 691, 691, 751, 753], "permittivity_that_each_adds": [0.03, 0.05, 0.04, 0.45, 2.35, 3.03, 0.07, 1.83, 0.44, 0.0, 0.07, 0.35, 0.05, 0.96, 0.15, 0.02, 0.6, 1.28, 1.23, 1.44, 0.06, 1.49, 2.41, 0.77, 0.09, 0.44, 1.26, 0.1, 0.1, 0.19, 0.21, 0.0, 0.12, 0.08, 0.04, 0.01, 0.01, 0.14, 0.21, 0.48, 0.01, 0.15, 0.01, 0.09, 0.0, 0.0, 0.12, 0.01, 0.03, 0.04, 0.02], "other_optical_frequencies_cm-1": [], "highest_polar_longitudinal_frequency_cm-1": 799}, "structure": {"cell": {"a": 11.191, "b": 8.858, "c": 5.273, "beta": 115.06}, "sites": [["La", "2a", 0, 0, 0], ["La", "2b", 0, 0.3796, 0.5], ["Ti", "4c", 0.236, 0.6059, 0.2023], ["Nb", "4c", 0.2304, 0.77, 0.6955], ["O", "4c", 0.1411, 0.6063, 0.7931], ["O", "4c", 0.1406, 0.1498, 0.4041], ["O", "4c", 0.141, 0.2279, 0.9029], ["O", "4c", 0.1406, 0.7678, 0.2865], ["O", "4c", 0.1404, 0.9343, 0.7724], ["O", "4c", 0.1462, 0.4467, 0.2785]], "relaxed_in": "r²SCAN", "starting_structure": "a calculated one from the Materials Project"}, "ground_state": {"method": "r²SCAN", "program": "dft", "energy_above_hull_meV_per_atom": 14, "magnetic_order": "none"}, "notes_on_the_results": {"notes": ["The k-mesh may be coarse for the vibrations. It wasn't refined further, since a small error in their forces would change the static permittivity by under 4%.", "Of the 23.1 that the ions add to the mean permittivity, 3.03 comes from the vibration at 116 cm⁻¹ (kinetic energy 56% La and 31% O), 2.41 from that at 315 cm⁻¹ (82% O and 10% Nb) and 2.35 from that at 110 cm⁻¹ (47% La, 19% Nb, 19% O and 15% Ti). The lowest vibration that adds 0.1 or more is at 102 cm⁻¹ (84% La), and adds 0.45. The polar vibrations' mean frequency, weighted by what each adds and taken over inverse squares, is 175 cm⁻¹.", "The lowest optical vibration's kinetic energy is 74% La and 16% Nb, and the highest one's 99% O.", "The remaining notes are on the crystal's structure and ground state.", "The crystal lies 14 meV per atom above another structure of this formula, one from the Materials Project in space group Pna2_1."]}, "run_times": {"this_property": ["r²SCAN DFPT Γ-point phonons, permittivity and Born charges with their ground state (18 atoms, 45 k-points, further k-points of its own for the field's response): 37 s on 16 vCPUs (AMD EPYC)."]}}